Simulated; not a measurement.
{"formula": "GeO2", "space_group": "Pbcn", "property": "effective masses", "method": {"name": "r²SCAN without spin–orbit coupling or phonons, as the bare bands' conductivity masses, averaged over each edge's carriers at 300 K", "program": "The DFT code and BoltzTraP2 26.3.1", "known_error": "In our tests against HSE06 with spin–orbit coupling, r²SCAN's mean masses were 8% off for the electrons of 12 semiconductors and 13% off for the holes of nine, which were mostly too light."}, "notes": ["A carrier's mass is the harmonic mean over directions.", "The distance to the next band is the least at one k-point, among the states within 0.1 eV of the edge.", "The remaining notes are on the crystal's structure and ground state.", "A crystal with this formula and space group has been made, but this one began from another, predicted structure, and needn't have the same arrangement of atoms.", "A real form can lie above another if it is made at high pressure or temperature. DFT can also misrank two forms, as r²SCAN puts rutile above anatase, and hcp Co above bcc.", "The gap in r²SCAN is typically 20 to 30% too narrow, by our tests."], "values": {"electron_mass_mₑ": 0.27, "electron_masses_by_direction_mₑ": {"along c": 0.25, "along b": 0.26, "along a": 0.3}, "electron_density_of_states_mass_mₑ": 0.26, "effective_density_of_conduction_states_at_300_K_per_cm3": 3.4e+18, "conduction_bottom_at": "Γ", "distance_to_the_next_conduction_band_eV": 1.32, "hole_mass_mₑ": 2.6, "hole_masses_by_direction_mₑ": {"along b": 1.1, "along a": 7.7, "along c": 9.9}, "hole_density_of_states_mass_mₑ": 5.1, "effective_density_of_valence_states_at_300_K_per_cm3": 2.9e+20, "valence_top_at": "Γ", "distance_to_the_next_valence_band_eV": 0.0}, "structure": {"cell": {"a": 4.341, "b": 5.31, "c": 14.433}, "sites": [["Ge", "4c", 0, 0.0516, 0.25], ["Ge", "8d", 0.0037, 0.3554, 0.084], ["O", "8d", 0.2088, 0.3724, 0.5293], ["O", "8d", 0.2123, 0.0854, 0.3621], ["O", "8d", 0.2298, 0.3243, 0.195]], "relaxed_in": "r²SCAN", "starting_structure": "a guess, made by putting other elements into another crystal's structure, and relaxing or resizing it with learned potentials"}, "ground_state": {"method": "r²SCAN", "program": "dft", "energy_above_hull_meV_per_atom": 19, "magnetic_order": "none"}, "notes_on_the_results": {"notes": ["The remaining notes are on the crystal's structure and ground state.", "The crystal lies 19 meV per atom above another structure of this formula, one from the Materials Project in space group P4_2/mnm."]}, "run_times": {"this_property": ["r²SCAN single point with band energies, 6 runs (36 atoms, 32 k-points): from 14 s (bands at 44 k-points) to 77 s (bands at 320 k-points) on 16 vCPUs (Intel Xeon), summing to 4.5 min.", "BoltzTraP2, band interpolation and Boltzmann transport (36 atoms, 7 bands, 394 irreducible k-points): 11 s on 4 vCPUs (AMD EPYC).", "Together these used 72 vCPU-minutes."]}}